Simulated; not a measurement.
{"formula": "NaIn2AlCl6", "space_group": "P-3m1", "property": "refractive index and optical absorption", "method": {"name": "r²SCAN+rVV10 by independent particles, moved to HSE06's gap, without excitons, local fields, phonons or spin–orbit coupling", "program": "dft", "known_error": "In our tests on 54 crystals with direct gaps over 1.2 eV, it missed the refractive index measured below the gap by 3% on average, while Abbe numbers were about a quarter too high, and absorption near the edge was often only half the measured."}, "notes": ["The onsets rest on HSE06's gap, which is too narrow in such halides, and leave out excitons, which lower a real edge and so take back part of that error. In our tests on five, that gap lay from 1.5 eV under the measured edge of absorption to 0.3 above it.", "The remaining notes are on the crystal's structure and ground state.", "The gap of a halide in r²SCAN+rVV10 is typically 25 to 35% too narrow, by our tests."], "values": {"refractive_index_at_long_wavelengths": 1.89, "electronic_permittivity": 3.58, "refractive_index_at_589_nm": 1.95, "refractive_index_at_589_nm_by_polarisation": {"across c": 1.97, "along c": 1.91}, "birefringence_at_long_wavelengths": 0.051, "birefringence_at_589_nm": 0.063, "abbe_number": 21, "onset_of_direct_absorption_at_1_per_μm_eV": 4.54, "onset_above_band_gap_eV": 0.0, "onset_of_direct_absorption_at_10_per_μm_eV": 4.59, "direct_absorption_at_589_nm_per_μm": 0, "efficiency_of_an_ideal_solar_cell_0.5_μm_thick_by_direct_absorption_percent": 0.0}, "structure": {"cell": {"a": 6.872, "c": 6.59}, "sites": [["Na", "1a", 0, 0, 0], ["In", "2d", "1/3", "2/3", 0.3472], ["Al", "1b", 0, 0, 0.5], ["Cl", "6i", 0.1603, 0.8397, 0.704]], "relaxed_in": "r²SCAN+rVV10", "starting_structure": "a calculated one from the Alexandria database"}, "ground_state": {"method": "r²SCAN+rVV10", "program": "dft", "energy_above_hull_meV_per_atom": 38, "magnetic_order": "none"}, "notes_on_the_results": {"notes": ["Every transition is moved up by 0.52 eV, which makes the least direct gap 4.54 eV, as in HSE06. That is also its band gap.", "The transition across r²SCAN+rVV10's least direct gap, at M, is allowed: its Kane energy 2|p|²/m is 3.83 eV, as a mean over polarisations (5.7 across c and 0.14 along c).", "The polarisations' onsets lie close together: their spread, from where one reaches 1 per μm to where all do, is 0.07 eV.", "Up to 12 eV, the mean ε₂, smoothed by 0.1 eV, has 5 peaks, of which the lowest in energy and the most prominent are 5.4 at 5.9 eV, 4.3 at 6.9 eV, 3.1 at 7.8 eV and 4.9 at 10.3 eV."]}, "run_times": {"this_property": ["HSE06 single point with band energies (10 atoms, 3×3×3 k-mesh, bands at 4 k-points): 18 s on 16 vCPUs (Intel Xeon).", "r²SCAN+rVV10 single point with independent-particle optics (10 atoms, 80 k-points, 89 bands, k·p interpolation between the k-points): 47 s on 4 vCPUs (Intel Xeon).", "r²SCAN+rVV10 single point with independent-particle optics (10 atoms, 80 k-points, 1 k-point for the optics, 25 empty bands): 34 s on 4 vCPUs (Intel Xeon).", "Together these used 10 vCPU-minutes."]}}